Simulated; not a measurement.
{"series": "β-Hydride elimination from iPr in MMe2(iPr), in the gas", "what_changes": "the central atom, M", "about": "These values are gathered from the members' own records, and the series may have further members that aren't given here. A pair of members is compared in the methods that have both. The methods disagree on it if two put it in opposite orders, each by more than any stated margin, and it's otherwise too close to tell if one is within that margin. Signs are counted likewise. A percentage is null where the mean size is within the margin. Agreement between methods doesn't show that they're right.", "quantities": [{"quantity": "the reaction's enthalpy at 298 K, in kJ/mol", "methods_and_checks": ["Single points, in Gaussian bases, on PBE0-D3(BJ) structures, with shared vibrational and spin–orbit terms. CCSD(T) is in a triple-zeta basis, with MP2's correction to quadruple zeta. A member may never have been made. The check that follows covers only the members that are marked as within it. On 16 measured enthalpies of reductive elimination (of H2, CH4, SiH4 or a halogen, mostly from groups 13 and 14), ωB97M-V is off by a mean of 11 kJ/mol (3.7%), and passes the marks that were set beforehand."], "members": [{"member": "BMe2(iPr)", "ωB97M-V": 121.4, "PBE0-D3(BJ)": 131.6, "r²SCAN-D4": 123.9, "ωB97M(2)": 122.3, "CCSD(T)": 118.5}, {"member": "AlMe2(iPr)", "ωB97M-V": 99.7, "PBE0-D3(BJ)": 110.7, "r²SCAN-D4": 102.7, "ωB97M(2)": 99.3, "CCSD(T)": 95.8}, {"member": "GaMe2(iPr)", "ωB97M-V": 92.2, "PBE0-D3(BJ)": 103.1, "r²SCAN-D4": 95.0, "ωB97M(2)": 94.9, "CCSD(T)": 94.1}, {"member": "InMe2(iPr)", "ωB97M-V": 77.9, "PBE0-D3(BJ)": 89.4, "r²SCAN-D4": 81.4, "ωB97M(2)": 81.9, "CCSD(T)": 81.5}], "agreement": {"margin": 4.0, "all methods": {"on_each_member's_sign": {"agree": 4, "disagree": 0}, "on_each_pair's_order": {"agree": 5, "disagree": 0, "too_close_to_tell": 1}}, "PBE0-D3(BJ) against ωB97M-V": {"on_each_member's_sign": {"agree": 4, "disagree": 0}, "on_each_pair's_order": {"agree": 6, "disagree": 0}, "mean_difference": 10.9, "mean_absolute_difference_as_percent_of_the_mean_size": 11.1, "mean_absolute_difference_in_changes_between_members_as_percent_of_their_mean_size": 2.9}, "r²SCAN-D4 against ωB97M-V": {"on_each_member's_sign": {"agree": 4, "disagree": 0}, "on_each_pair's_order": {"agree": 6, "disagree": 0}, "mean_difference": 2.95, "mean_absolute_difference_as_percent_of_the_mean_size": 3.0, "mean_absolute_difference_in_changes_between_members_as_percent_of_their_mean_size": 2.3}, "ωB97M(2) against ωB97M-V": {"on_each_member's_sign": {"agree": 4, "disagree": 0}, "on_each_pair's_order": {"agree": 6, "disagree": 0}, "mean_difference": 1.8, "mean_absolute_difference_as_percent_of_the_mean_size": 2.0, "mean_absolute_difference_in_changes_between_members_as_percent_of_their_mean_size": 10.9}, "CCSD(T) against ωB97M-V": {"on_each_member's_sign": {"agree": 4, "disagree": 0}, "on_each_pair's_order": {"agree": 5, "disagree": 0, "too_close_to_tell": 1}, "mean_difference": -0.325, "mean_absolute_difference_as_percent_of_the_mean_size": 3.1, "mean_absolute_difference_in_changes_between_members_as_percent_of_their_mean_size": 19.8}}}, {"quantity": "the saddle point's enthalpy over the separate reactants at 298 K, in kJ/mol", "methods_and_checks": ["Single points, in Gaussian bases, on PBE0-D3(BJ) structures, with shared vibrational and spin–orbit terms. CCSD(T) is in a triple-zeta basis, with MP2's correction to quadruple zeta. A member may never have been made. The check that follows covers only the members that are marked as within it. A check on 9 measured activation energies (of β-hydride elimination from alkyls of B, Al and Ga, and of the decay of SiH4, Si2H6 and GeH4) missed its marks, as only 5 gave a saddle in PBE0. With ωB97M-V added for such saddles, 9 of the same cases give one, and ωB97M-V is off by a mean of 10 kJ/mol (6.3%), and most on Si2H6, whose saddle lies under its products. Its changes between like molecules are 83% off, and too few are clear for a verdict."], "members": [{"member": "BMe2(iPr)", "note": "It's within the check.", "ωB97M-V": 135.2, "PBE0-D3(BJ)": 129.0, "r²SCAN-D4": 126.0, "ωB97M(2)": 137.0, "CCSD(T)": 136.0}, {"member": "AlMe2(iPr)", "note": "It's within the check.", "ωB97M-V": 124.8, "PBE0-D3(BJ)": 116.2, "r²SCAN-D4": 104.8, "ωB97M(2)": 129.4, "CCSD(T)": 127.4}, {"member": "GaMe2(iPr)", "note": "It's within the check.", "ωB97M-V": 147.0, "PBE0-D3(BJ)": 140.0, "r²SCAN-D4": 127.5, "ωB97M(2)": 147.6, "CCSD(T)": 145.1}, {"member": "InMe2(iPr)", "ωB97M-V": 150.0, "PBE0-D3(BJ)": 144.3, "r²SCAN-D4": 131.2, "ωB97M(2)": 150.6, "CCSD(T)": 149.7}], "agreement": {"margin": 4.0, "all methods": {"on_each_member's_sign": {"agree": 4, "disagree": 0}, "on_each_pair's_order": {"agree": 4, "disagree": 0, "too_close_to_tell": 2}}, "PBE0-D3(BJ) against ωB97M-V": {"on_each_member's_sign": {"agree": 4, "disagree": 0}, "on_each_pair's_order": {"agree": 5, "disagree": 0, "too_close_to_tell": 1}, "mean_difference": -6.87, "mean_absolute_difference_as_percent_of_the_mean_size": 4.9, "mean_absolute_difference_in_changes_between_members_as_percent_of_their_mean_size": 10.9}, "r²SCAN-D4 against ωB97M-V": {"on_each_member's_sign": {"agree": 4, "disagree": 0}, "on_each_pair's_order": {"agree": 4, "disagree": 0, "too_close_to_tell": 2}, "mean_difference": -16.9, "mean_absolute_difference_as_percent_of_the_mean_size": 12.1, "mean_absolute_difference_in_changes_between_members_as_percent_of_their_mean_size": 37.9}, "ωB97M(2) against ωB97M-V": {"on_each_member's_sign": {"agree": 4, "disagree": 0}, "on_each_pair's_order": {"agree": 5, "disagree": 0, "too_close_to_tell": 1}, "mean_difference": 1.9, "mean_absolute_difference_as_percent_of_the_mean_size": 1.4, "mean_absolute_difference_in_changes_between_members_as_percent_of_their_mean_size": 15.1}, "CCSD(T) against ωB97M-V": {"on_each_member's_sign": {"agree": 4, "disagree": 0}, "on_each_pair's_order": {"agree": 5, "disagree": 0, "too_close_to_tell": 1}, "mean_difference": 0.3, "mean_absolute_difference_as_percent_of_the_mean_size": 1.0, "mean_absolute_difference_in_changes_between_members_as_percent_of_their_mean_size": 16.7}}}]}